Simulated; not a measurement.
{"material": "amorphous SiO₂/largely crystalline HfO₂ with an oxide layer of Gd", "family": "dipole layers between amorphous silica and largely crystalline hafnia", "design": {"dopant": "Gd", "codopant": null, "share": 50}, "added_cations_1e14_per_cm2": {"Gd": 7.26}, "method": "Learned potentials made this structure. NEP89 quenched the two films, and PET-MAD relaxed them, and then, with every mass set to 25 u, melted the middle of the stack at 5000 K, held it at 3200 K for 4.5 ps, cooled it to 1400 K in 9 ps and then to 100 K, and relaxed it. r²SCAN in VASP at 420 eV (PAW, Γ point, dipole correction) then relaxed it for up to 12 steps, towards 0.12 eV/Å. Atoms tagged 0 stayed where the potentials put them, and those tagged 2 moved as one body. A threshold shift is the vacuum step of a blank, which is the same stack with a layer of HfO₂, less this stack's. The learned potential is poor for open 4f shells, so it melted Y in place of Gd, and only the DFT relaxation tells the two apart. There Gd is trivalent, with its 4f electrons held in the core, so their levels are left out of the gap. Our DFT code has no PAW file of Eu, Gd or Yb with 4f in the core, so VASP calculated these cells. The undoped ones are our DFT code's.", "check_against_measurements": "This method missed its check: for six elements, differences between mean shifts were 0.32 V off, where 0.25 was allowed and predicting no change gives 0.44. That supports a large change's direction, and not its size. The other quantities are unchecked. Measured with Gd alone, in other stacks: about −0.35 V from a cap of unknown dose, though +0.11 V without the gate's silicon overlayer (Caraveo-Frescas et al., Applied Physics Letters, 2012).", "limits": "There is no silicon channel, gate metal or fixed charge, and the layer was put at the interface by hand. The potentials have no explicit long-range electrostatics. PET-MAD's energies favour large dipoles more than r²SCAN's do, so it probably exaggerates differences between layers. The slab's free faces can set its gap. The melt's height is fixed by an assumed volume for each oxide, which the added thickness mostly repeats.", "note": "This is one small glass. Its step scatters from glass to glass by 0.6 to 1.2 V, depending on the layer, so only the mean of many is a prediction. A state's shares are of its weight inside VASP's PAW spheres, and another division would give other shares.", "zero_of_the_shifts": "The blank only adds HfO₂ to HfO₂, which should shift nothing, yet its vacuum step lies 0.26 ± 0.05 V from that of the stack with no layer, for an unknown cause. So the zero of these shifts is unsure by about that much, and those from the blank were mostly more negative than the measured ones.", "threshold_shift_of_all_cells_V": {"mean": -0.396, "standard_error": 0.07, "cells": 127, "mean_from_the_stack_with_no_layer": -0.132}, "r2SCAN": {"vacuum_step_hafnia_less_silica_eV": -1.975, "slab_gap_eV": 3.679, "highest_filled_state_shares": {"Si": 0.01, "O": 0.93, "Hf": 0.0, "Gd": 0.06}, "lowest_empty_state_shares": {"Si": 0.0, "O": 0.15, "Hf": 0.85, "Gd": 0.0}, "threshold_shift_V": 0.602, "largest_force_left_eV_per_angstrom": 0.176, "dopants": {"Gd": {"effective_coordination_number": 5.39, "oxygen_bond_angstrom": 2.288, "share_of_its_oxygens_on_Si": 0.34, "share_of_its_oxygens_on_Hf": 0.69}}, "Si_O_Si_bridges": 44, "oxygens_on_one_Si": 9, "O_O_bonds": 0}, "structure_from_the_learned_potentials": {"cell_angstrom": [10.5, 10.5, 29.0], "elements": "Si Si Si O Si O Si O O O O Si Si Si Si O O Si O Si Si O O Si O Si O O Si O O Si O Si O Si Si O Si Si Si O O O O O O O O Si O O O O Si O O O O O O O O O O O O O O O O O O Hf Hf O O O O O O O O O Hf O O O O O O O O Hf O O O Hf O Hf O O Hf O Hf Hf Hf O O O Hf O O Hf Hf O O Hf O O Hf Hf O O O Hf Hf O O Hf Hf O Hf O O O O Hf Hf O O Hf O O O O O O Gd O O Gd O Gd O O Gd Gd Gd Gd O O O Gd", "tags": "10111100011101110101110110100110100001000111000001010100100100000101011121111211211122212221211122121122112222222211222211212111121121211212122111111111111111111111", "positions_angstrom": [[3.181, 6.592, 11.453], [4.583, 10.281, 6.164], [6.738, 5.253, 10.714], [0.163, 9.156, 9.64], [7.259, 1.87, 12.535], [0.699, 0.674, 11.034], [7.96, 3.932, 8.55], [3.571, 0.845, 5.406], [2.392, 4.998, 7.668], [5.516, 1.903, 15.972], [6.193, 6.548, 9.834], [9.849, 8.105, 12.236], [2.43, 1.911, 5.923], [2.228, 1.253, 11.425], [5.133, 2.642, 10.56], [2.911, 0.891, 9.921], [4.439, 0.126, 7.767], [7.824, 6.222, 13.554], [9.932, 1.533, 7.422], [10.432, 2.226, 12.976], [9.983, 10.309, 10.582], [2.868, 8.178, 11.462], [4.771, 2.489, 8.944], [2.372, 9.006, 12.78], [7.978, 4.313, 10.137], [3.667, 1.329, 8.568], [3.138, 6.265, 9.822], [2.744, 3.464, 5.495], [8.448, 7.494, 6.721], [6.454, 1.856, 11.078], [1.424, 2.537, 12.183], [3.612, 7.319, 6.451], [7.293, 5.709, 12.146], [7.721, 10.218, 5.982], [0.664, 5.128, 5.802], [2.115, 6.365, 8.499], [6.062, 6.389, 8.189], [3.862, 2.412, 11.586], [2.249, 4.91, 6.043], [8.604, 1.15, 8.276], [9.87, 1.815, 5.818], [5.442, 4.241, 10.881], [9.3, 7.052, 13.41], [9.598, 7.198, 10.884], [9.361, 3.34, 5.481], [0.924, 1.578, 5.354], [7.606, 2.42, 8.091], [9.434, 7.773, 7.998], [8.337, 8.736, 5.68], [10.168, 7.641, 9.414], [4.711, 6.505, 7.329], [2.68, 0.086, 12.514], [7.852, 10.403, 7.595], [8.871, 2.054, 12.306], [9.651, 4.77, 6.224], [9.295, 4.494, 7.797], [0.674, 6.43, 9.138], [6.132, 10.405, 5.637], [3.072, 6.178, 5.395], [2.2, 5.551, 12.284], [4.128, 8.732, 5.865], [7.008, 7.414, 7.414], [8.808, 6.131, 5.89], [6.715, 4.896, 8.179], [2.352, 7.602, 7.46], [0.789, 8.489, 12.854], [8.712, 0.802, 5.239], [4.517, 6.323, 12.424], [2.51, 1.845, 7.55], [8.928, 0.731, 9.774], [8.153, 5.159, 14.738], [0.194, 0.929, 13.876], [8.574, 1.864, 23.688], [3.238, 7.264, 19.531], [8.351, 0.124, 19.565], [5.508, 9.222, 15.774], [4.246, 7.186, 17.84], [8.544, 3.615, 21.733], [6.971, 3.552, 17.653], [7.052, 7.108, 17.622], [0.889, 8.85, 23.761], [2.128, 9.187, 19.134], [8.17, 1.819, 15.574], [1.449, 6.8, 18.815], [4.698, 5.353, 22.218], [8.578, 8.857, 23.697], [8.541, 0.104, 21.741], [4.238, 3.344, 17.908], [5.818, 3.606, 21.921], [3.328, 1.857, 23.7], [8.547, 7.115, 21.732], [4.573, 1.92, 20.079], [0.574, 7.109, 21.932], [3.222, 3.493, 19.638], [1.621, 3.951, 18.525], [9.639, 5.331, 20.023], [3.33, 8.848, 23.688], [7.288, 7.106, 23.314], [2.025, 1.707, 19.696], [9.954, 5.361, 22.219], [3.104, 8.44, 14.086], [4.469, 8.88, 20.078], [7.282, 3.61, 23.314], [3.295, 7.086, 21.74], [8.118, 7.08, 19.601], [3.346, 0.155, 19.659], [9.954, 8.856, 22.23], [3.288, 0.11, 21.743], [3.289, 3.597, 21.734], [3.328, 5.344, 23.694], [9.955, 1.858, 22.226], [0.887, 1.859, 23.756], [0.885, 5.359, 23.752], [7.286, 0.108, 23.322], [6.797, 0.225, 15.282], [7.223, 8.897, 19.676], [0.566, 3.608, 21.935], [2.039, 0.104, 23.331], [6.139, 8.854, 23.745], [0.567, 0.106, 21.948], [8.237, 3.674, 19.585], [7.039, 3.526, 15.383], [6.133, 5.357, 23.743], [10.269, 3.59, 13.817], [8.575, 5.365, 23.684], [0.2, 5.361, 18.075], [5.845, 1.858, 18.172], [4.357, 0.376, 17.986], [7.203, 1.895, 19.738], [2.038, 7.1, 23.324], [0.362, 8.684, 18.37], [9.954, 0.205, 18.216], [4.697, 1.858, 22.223], [0.193, 8.777, 16.435], [6.135, 1.863, 23.747], [9.689, 1.906, 20.132], [9.718, 8.87, 20.087], [4.706, 8.852, 22.221], [0.458, 2.082, 18.488], [5.813, 0.107, 21.937], [8.336, 9.511, 15.539], [2.038, 3.604, 23.322], [5.82, 7.103, 21.923], [4.085, 5.361, 19.93], [7.074, 0.261, 17.804], [6.948, 7.358, 14.252], [9.184, 9.528, 11.798], [6.85, 0.52, 13.342], [4.053, 4.202, 12.947], [1.342, 1.598, 16.76], [5.503, 4.998, 15.607], [4.857, 7.404, 14.694], [2.796, 3.961, 14.715], [3.27, 2.432, 16.101], [6.525, 3.095, 13.438], [9.602, 3.568, 18.054], [0.965, 5.172, 14.16], [5.736, 8.919, 17.943], [10.06, 0.36, 15.746], [8.824, 7.453, 15.978], [0.163, 5.774, 16.161], [9.493, 7.114, 18.125], [7.043, 5.34, 19.674], [5.611, 5.38, 17.812]]}, "structure_after_r2SCAN": {"cell_angstrom": [10.5, 10.5, 29.0], "elements": "Si Si Si O Si O Si O O O O Si Si Si Si O O Si O Si Si O O Si O Si O O Si O O Si O Si O Si Si O Si Si Si O O O O O O O O Si O O O O Si O O O O O O O O O O O O O O O O O O Hf Hf O O O O O O O O O Hf O O O O O O O O Hf O O O Hf O Hf O O Hf O Hf Hf Hf O O O Hf O O Hf Hf O O Hf O O Hf Hf O O O Hf Hf O O Hf Hf O Hf O O O O Hf Hf O O Hf O O O O O O Gd O O Gd O Gd O O Gd Gd Gd Gd O O O Gd", "tags": "10111100011101110101110110100110100001000111000001010100100100000101011121111211211122212221211122121122112222222211222211212111121121211212122111111111111111111111", "positions_angstrom": [[3.235, 6.817, 11.353], [4.583, 10.281, 6.164], [6.75, 5.317, 10.674], [0.151, 9.211, 9.635], [7.27, 2.125, 12.451], [0.723, 0.714, 11.052], [7.96, 3.932, 8.55], [3.571, 0.845, 5.406], [2.392, 4.998, 7.668], [5.342, 2.318, 15.782], [6.218, 6.612, 9.809], [9.826, 8.214, 12.15], [2.43, 1.911, 5.923], [2.224, 1.404, 11.383], [5.106, 2.747, 10.536], [2.92, 0.934, 9.932], [4.439, 0.126, 7.767], [7.813, 6.416, 13.456], [9.932, 1.533, 7.422], [10.45, 2.622, 12.806], [10.0, 10.389, 10.572], [2.913, 8.407, 11.358], [4.771, 2.489, 8.944], [2.342, 9.176, 12.684], [7.982, 4.353, 10.131], [3.667, 1.329, 8.568], [3.191, 6.387, 9.765], [2.744, 3.464, 5.495], [8.448, 7.494, 6.721], [6.475, 2.025, 11.009], [1.39, 2.772, 11.92], [3.612, 7.319, 6.451], [7.306, 5.803, 12.095], [7.721, 10.218, 5.982], [0.664, 5.128, 5.802], [2.115, 6.365, 8.499], [6.062, 6.389, 8.189], [3.851, 2.532, 11.578], [2.249, 4.91, 6.043], [8.604, 1.15, 8.276], [9.87, 1.815, 5.818], [5.411, 4.357, 10.823], [9.32, 7.185, 13.349], [9.537, 7.278, 10.84], [9.361, 3.34, 5.481], [0.924, 1.578, 5.354], [7.606, 2.42, 8.091], [9.434, 7.773, 7.998], [8.337, 8.736, 5.68], [10.177, 7.688, 9.395], [4.711, 6.505, 7.329], [2.664, 0.27, 12.539], [7.852, 10.403, 7.595], [8.879, 2.295, 12.236], [9.651, 4.77, 6.224], [9.295, 4.494, 7.797], [0.696, 6.473, 9.184], [6.132, 10.405, 5.637], [3.072, 6.178, 5.395], [2.253, 5.815, 12.206], [4.128, 8.732, 5.865], [7.008, 7.414, 7.414], [8.808, 6.131, 5.89], [6.715, 4.896, 8.179], [2.352, 7.602, 7.46], [0.785, 8.586, 12.711], [8.712, 0.802, 5.239], [4.578, 6.568, 12.306], [2.51, 1.845, 7.55], [8.939, 0.803, 9.782], [8.041, 5.438, 14.726], [0.318, 1.442, 13.838], [8.238, 2.376, 23.448], [2.933, 7.763, 19.321], [8.041, 0.592, 19.342], [5.331, 9.609, 15.522], [3.923, 7.646, 17.642], [8.208, 4.127, 21.493], [6.678, 3.988, 17.469], [6.756, 7.534, 17.403], [0.553, 9.362, 23.521], [1.848, 9.674, 18.918], [8.017, 2.233, 15.458], [1.134, 7.298, 18.697], [4.362, 5.864, 21.977], [8.241, 9.369, 23.457], [8.205, 0.616, 21.501], [3.917, 3.764, 17.663], [5.482, 4.118, 21.681], [2.992, 2.369, 23.459], [8.211, 7.626, 21.492], [4.276, 2.394, 19.851], [0.238, 7.621, 21.692], [2.934, 3.969, 19.403], [1.293, 4.444, 18.423], [9.298, 5.834, 19.826], [2.993, 9.36, 23.448], [6.952, 7.618, 23.074], [1.728, 2.198, 19.513], [9.618, 5.873, 21.979], [2.968, 8.547, 14.012], [4.159, 9.393, 19.855], [6.946, 4.122, 23.074], [2.959, 7.598, 21.499], [7.8, 7.533, 19.375], [3.033, 0.653, 19.424], [9.618, 9.368, 21.99], [2.952, 0.621, 21.503], [2.953, 4.109, 21.494], [2.991, 5.856, 23.454], [9.618, 2.37, 21.986], [0.551, 2.37, 23.516], [0.548, 5.87, 23.511], [6.949, 0.62, 23.082], [6.612, 0.62, 15.188], [6.936, 9.359, 19.446], [0.23, 4.12, 21.695], [1.703, 0.616, 23.091], [5.802, 9.366, 23.505], [0.231, 0.617, 21.708], [7.921, 4.146, 19.365], [6.877, 3.86, 15.264], [5.797, 5.869, 23.503], [10.251, 4.07, 13.481], [8.238, 5.877, 23.444], [-0.078, 5.852, 17.934], [5.544, 2.321, 17.977], [4.014, 0.881, 17.72], [6.896, 2.368, 19.526], [1.701, 7.612, 23.084], [0.078, 9.161, 18.213], [9.661, 0.681, 18.055], [4.361, 2.37, 21.983], [0.03, 9.228, 16.288], [5.799, 2.375, 23.506], [9.36, 2.416, 19.918], [9.406, 9.381, 19.891], [4.369, 9.364, 21.981], [0.15, 2.593, 18.33], [5.477, 0.619, 21.697], [8.129, 9.929, 15.486], [1.702, 4.116, 23.082], [5.484, 7.614, 21.683], [3.773, 5.842, 19.703], [6.766, 0.74, 17.596], [6.983, 7.669, 14.009], [9.156, 9.641, 11.783], [6.842, 0.795, 13.267], [4.068, 4.441, 12.934], [1.068, 2.016, 16.688], [5.308, 5.401, 15.284], [4.855, 7.644, 14.473], [2.633, 4.239, 14.598], [3.005, 2.586, 15.862], [6.501, 3.367, 13.313], [9.304, 4.077, 17.861], [0.936, 5.641, 14.039], [5.429, 9.364, 17.719], [9.878, 0.808, 15.591], [8.666, 7.87, 15.772], [0.008, 6.23, 16.045], [9.212, 7.598, 17.948], [6.726, 5.803, 19.444], [5.279, 5.825, 17.57]]}, "run_times": ["melt and quench of 2 cells with the learned potential PET-MAD, 64 runs (164 atoms): 2,354 to 4,982 s each on 4 vCPUs (AMD EPYC, Intel Xeon).", "r²SCAN relaxation in VASP, 128 runs (164 atoms): 1,077 to 14,718 s each on 16 vCPUs (AMD EPYC, Intel Xeon).", "HSE06 single point in VASP, 4 runs (164 atoms): 1,086 to 1,858 s each on 16 vCPUs (AMD EPYC)."]}